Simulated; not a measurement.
{"material": "amorphous SiO₂/largely crystalline HfO₂ with an oxide layer of 75% Lu and 25% Zr", "family": "dipole layers between amorphous silica and largely crystalline hafnia", "design": {"dopant": "Lu", "codopant": "Zr", "share": 25}, "added_cations_1e14_per_cm2": {"Lu": 5.44, "Zr": 1.81}, "method": "Learned potentials made this structure. NEP89 quenched the two films, and PET-MAD relaxed them, and then, with every mass set to 25 u, melted the middle of the stack at 5000 K, held it at 3200 K for 4.5 ps, cooled it to 1400 K in 9 ps and then to 100 K, and relaxed it. r²SCAN at 500 eV (PAW, Γ point, dipole correction) then relaxed it for up to 12 steps, towards 0.12 eV/Å. Atoms tagged 0 stayed where the potentials put them, and those tagged 2 moved as one body. The undoped stacks' and crystalline oxides' values were calculated beforehand in the DFT code, with the same PAW files. A threshold shift is the vacuum step of a blank, which is the same stack with a layer of HfO₂, less this stack's.", "check_against_measurements": "This method missed its check: for six elements, differences between mean shifts were 0.32 V off, where 0.25 was allowed and predicting no change gives 0.44. That supports a large change's direction, and not its size. The other quantities are unchecked. No measured shift was compared for Lu. No measured shift was compared for Zr.", "limits": "There is no silicon channel, gate metal or fixed charge, and the layer was put at the interface by hand. The potentials have no explicit long-range electrostatics. PET-MAD's energies favour large dipoles more than r²SCAN's do, so it probably exaggerates differences between layers. The slab's free faces can set its gap. The melt's height is fixed by an assumed volume for each oxide, which the added thickness mostly repeats.", "note": "This is one small glass. Its step scatters from glass to glass by 0.6 to 1.2 V, depending on the layer, so only the mean of many is a prediction. A state's shares are as the DFT code divides it among the atoms, and another division would give other shares.", "zero_of_the_shifts": "The blank only adds HfO₂ to HfO₂, which should shift nothing, yet its vacuum step lies 0.26 ± 0.05 V from that of the stack with no layer, for an unknown cause. So the zero of these shifts is unsure by about that much, and those from the blank were mostly more negative than the measured ones. This layer's mean shift is negative from the blank and positive from the stack with no layer, so the calculation doesn't show which way it moves a threshold.", "threshold_shift_of_all_cells_V": {"mean": -0.255, "standard_error": 0.071, "cells": 127, "mean_from_the_stack_with_no_layer": 0.009}, "r2SCAN": {"vacuum_step_hafnia_less_silica_eV": -0.912, "slab_gap_eV": 4.127, "highest_filled_state_shares": {"Si": 0.0, "O": 0.94, "Hf": 0.04, "Lu": 0.01, "Zr": 0.0}, "lowest_empty_state_shares": {"Si": 0.03, "O": 0.49, "Hf": 0.02, "Lu": 0.29, "Zr": 0.16}, "threshold_shift_V": 0.291, "largest_force_left_eV_per_angstrom": 0.068, "dopants": {"Lu": {"effective_coordination_number": 4.89, "oxygen_bond_angstrom": 2.177, "share_of_its_oxygens_on_Si": 0.57, "share_of_its_oxygens_on_Hf": 0.54}, "Zr": {"effective_coordination_number": 4.67, "oxygen_bond_angstrom": 2.042, "share_of_its_oxygens_on_Si": 0.4, "share_of_its_oxygens_on_Hf": 0.5}}, "Si_O_Si_bridges": 38, "oxygens_on_one_Si": 20, "O_O_bonds": 0}, "structure_from_the_learned_potentials": {"cell_angstrom": [10.5, 10.5, 29.0], "elements": "Si O O Si Si O O O O Si O O O Si O Si O Si O O O O Si O Si Si Si Si O O Si O O O Si Si Si Si O O O O Si O O O Si O O O O O O O O Si O O O O O O O O O Si O Si O Si O Si O O O Hf O O Hf O Hf Hf Hf O O Hf Hf O Hf O O O Hf O Hf O O O O O Hf Hf O O Hf O Hf O O O O O O Hf Hf O O Hf O O O O O Hf O Hf O O O Hf O Hf O O O Hf Hf O O Hf O O O O O O O Lu O O O Zr O Zr O Lu O O Lu Lu O O O Lu Lu", "tags": "011110101110101011011100011100110011010010000101001111111101111000100001212211212121211222211211112122212211112111122122121122222212211212112121111111111111111111111", "positions_angstrom": [[6.169, 8.598, 8.391], [9.434, 10.314, 12.409], [9.963, 3.206, 9.567], [8.71, 10.163, 10.942], [5.81, 4.626, 11.965], [3.147, 6.063, 6.632], [0.795, 2.374, 11.644], [7.966, 6.501, 5.888], [5.444, 8.004, 9.715], [8.444, 5.518, 11.71], [0.943, 7.044, 11.329], [3.481, 0.656, 8.052], [3.469, 5.247, 14.609], [1.668, 5.991, 7.322], [8.449, 6.19, 13.164], [1.436, 3.488, 6.023], [1.551, 0.881, 13.712], [1.815, 1.2, 12.157], [7.749, 8.847, 8.582], [8.413, 1.678, 17.779], [5.048, 1.263, 10.078], [1.07, 3.903, 14.245], [9.06, 3.06, 6.368], [9.16, 4.525, 7.013], [2.323, 1.757, 8.239], [0.312, 3.698, 10.87], [4.67, 4.172, 14.842], [1.917, 6.234, 10.38], [2.502, 4.258, 5.01], [5.231, 5.897, 5.232], [8.695, 7.718, 9.404], [7.341, 4.318, 11.553], [0.892, 1.212, 8.761], [1.892, 6.64, 8.802], [4.783, 7.372, 11.071], [8.595, 2.284, 16.275], [6.396, 6.218, 6.376], [1.958, 4.957, 15.108], [6.425, 4.864, 7.313], [9.197, 1.808, 7.402], [2.06, 4.17, 16.529], [5.918, 7.503, 7.232], [6.14, 3.351, 6.736], [2.119, 2.193, 6.687], [5.834, 2.175, 7.806], [2.985, 2.734, 9.382], [3.899, 4.96, 5.659], [1.704, 10.331, 11.341], [10.445, 3.09, 5.428], [4.702, 3.563, 5.987], [1.03, 6.282, 15.066], [3.343, 1.821, 11.95], [1.564, 4.652, 10.506], [9.83, 4.611, 11.802], [4.64, 8.536, 12.171], [4.022, 2.435, 10.613], [3.438, 6.564, 10.772], [8.97, 0.822, 9.868], [7.493, 2.953, 5.854], [4.038, 2.632, 14.947], [8.263, 6.605, 10.507], [9.521, 8.811, 10.362], [0.111, 8.771, 14.366], [9.209, 6.753, 8.22], [0.376, 6.528, 6.401], [5.028, 0.92, 8.47], [7.16, 9.962, 11.221], [9.854, 1.72, 8.884], [5.696, 10.062, 7.97], [9.309, 6.097, 6.771], [1.32, 4.409, 7.383], [3.76, 7.734, 16.917], [7.408, 10.179, 22.172], [7.276, 9.135, 18.485], [2.155, 2.443, 23.938], [5.659, 3.815, 22.463], [5.001, 7.697, 15.948], [2.142, 8.784, 20.216], [3.91, 6.398, 23.566], [7.209, 1.95, 15.457], [2.158, 3.813, 22.465], [5.504, 10.267, 18.871], [9.158, 9.065, 22.465], [6.006, 1.035, 20.279], [5.661, 5.253, 23.989], [7.481, 2.434, 19.783], [0.394, 7.507, 19.796], [7.407, 7.653, 21.981], [0.41, 6.4, 23.566], [0.406, 7.652, 21.981], [9.158, 7.694, 23.939], [5.543, 8.789, 20.346], [2.218, 10.128, 18.152], [5.66, 0.003, 23.988], [1.997, 4.804, 18.504], [2.838, 0.78, 16.684], [0.148, 3.892, 18.465], [9.072, 3.612, 20.43], [2.155, 7.693, 23.941], [9.041, 1.119, 20.15], [2.158, 9.064, 22.467], [7.41, 6.4, 23.565], [3.903, 7.652, 21.982], [5.741, 10.313, 16.758], [0.408, 1.15, 23.563], [0.408, 10.178, 22.175], [0.148, 2.417, 19.895], [5.548, 6.314, 19.831], [3.583, 0.574, 19.322], [9.085, 6.369, 19.599], [0.404, 2.402, 21.979], [5.528, 2.07, 18.176], [0.568, 6.356, 17.918], [9.07, 5.288, 17.84], [7.352, 7.524, 19.774], [9.158, 0.003, 23.989], [3.902, 2.402, 21.98], [5.69, 4.931, 18.285], [0.41, 4.929, 22.176], [2.159, 0.002, 23.989], [2.112, 3.279, 20.201], [5.656, 2.445, 23.934], [2.109, 6.201, 20.039], [3.802, 7.409, 19.915], [2.161, 5.252, 23.99], [3.909, 1.151, 23.564], [9.156, 2.445, 23.935], [3.909, 4.928, 22.175], [5.656, 7.694, 23.937], [9.159, 3.816, 22.463], [7.486, 4.068, 18.405], [7.409, 1.151, 23.562], [3.908, 10.178, 22.175], [0.749, 0.904, 18.662], [3.619, 6.374, 17.847], [5.658, 9.066, 22.464], [4.138, 2.44, 19.878], [7.404, 2.404, 21.978], [5.75, 3.664, 20.314], [0.253, 7.832, 16.291], [9.16, 5.253, 23.989], [9.213, 8.77, 20.291], [7.409, 4.93, 22.173], [2.318, 8.377, 16.504], [5.476, 4.296, 16.249], [9.826, 1.44, 15.517], [4.034, 8.759, 18.257], [9.687, 5.152, 14.464], [9.106, 9.271, 16.391], [0.44, 8.85, 18.181], [3.869, 3.983, 18.589], [9.197, 10.182, 14.533], [9.006, 3.865, 16.122], [5.372, 1.712, 16.293], [4.814, 3.771, 11.025], [5.89, 9.966, 12.752], [9.156, 6.52, 16.146], [5.709, 6.212, 11.718], [0.625, 8.842, 12.202], [6.97, 8.393, 16.358], [5.615, 4.265, 13.534], [7.112, 6.553, 17.849], [7.27, 9.531, 14.329], [9.275, 10.237, 18.574], [1.709, 2.041, 15.399]]}, "structure_after_r2SCAN": {"cell_angstrom": [10.5, 10.5, 29.0], "elements": "Si O O Si Si O O O O Si O O O Si O Si O Si O O O O Si O Si Si Si Si O O Si O O O Si Si Si Si O O O O Si O O O Si O O O O O O O O Si O O O O O O O O O Si O Si O Si O Si O O O Hf O O Hf O Hf Hf Hf O O Hf Hf O Hf O O O Hf O Hf O O O O O Hf Hf O O Hf O Hf O O O O O O Hf Hf O O Hf O O O O O Hf O Hf O O O Hf O Hf O O O Hf Hf O O Hf O O O O O O O Lu O O O Zr O Zr O Lu O O Lu Lu O O O Lu Lu", "tags": "011110101110101011011100011100110011010010000101001111111101111000100001212211212121211222211211112122212211112111122122121122222212211212112121111111111111111111111", "positions_angstrom": [[6.169, 8.598, 8.391], [9.333, 10.449, 12.291], [9.952, 3.209, 9.55], [8.613, 10.184, 10.858], [5.706, 4.745, 11.89], [3.147, 6.063, 6.632], [0.794, 2.455, 11.629], [7.966, 6.501, 5.888], [5.365, 8.035, 9.67], [8.34, 5.563, 11.616], [0.786, 7.091, 11.258], [3.481, 0.656, 8.052], [3.281, 5.61, 14.334], [1.668, 5.991, 7.322], [8.312, 6.334, 13.014], [1.436, 3.488, 6.023], [1.502, 1.163, 13.79], [1.791, 1.312, 12.224], [7.749, 8.847, 8.582], [8.09, 2.015, 17.585], [5.028, 1.288, 10.093], [0.894, 4.209, 14.118], [9.06, 3.06, 6.368], [9.16, 4.525, 7.013], [2.323, 1.757, 8.239], [0.264, 3.756, 10.854], [4.435, 4.511, 14.686], [1.843, 6.294, 10.388], [2.502, 4.258, 5.01], [5.231, 5.897, 5.232], [8.676, 7.726, 9.378], [7.225, 4.373, 11.494], [0.892, 1.212, 8.761], [1.892, 6.64, 8.802], [4.697, 7.488, 11.051], [8.218, 2.586, 16.06], [6.396, 6.218, 6.376], [1.792, 5.322, 14.899], [6.425, 4.864, 7.313], [9.197, 1.808, 7.402], [1.896, 4.608, 16.358], [5.918, 7.503, 7.232], [6.14, 3.351, 6.736], [2.119, 2.193, 6.687], [5.834, 2.175, 7.806], [2.961, 2.755, 9.365], [3.899, 4.96, 5.659], [1.682, 10.403, 11.475], [10.445, 3.09, 5.428], [4.702, 3.563, 5.987], [0.856, 6.637, 14.871], [3.362, 1.843, 11.952], [1.526, 4.706, 10.524], [9.717, 4.664, 11.715], [4.545, 8.711, 12.077], [3.989, 2.485, 10.596], [3.323, 6.695, 10.85], [8.91, 0.82, 9.783], [7.493, 2.953, 5.854], [3.689, 3.034, 14.799], [8.133, 6.619, 10.407], [9.465, 8.826, 10.352], [-0.102, 9.05, 14.264], [9.209, 6.753, 8.22], [0.376, 6.528, 6.401], [5.028, 0.92, 8.47], [7.061, 9.988, 11.077], [9.854, 1.72, 8.884], [5.696, 10.062, 7.97], [9.309, 6.097, 6.771], [1.32, 4.409, 7.383], [3.516, 8.124, 16.722], [7.186, 10.602, 21.947], [7.039, 9.545, 18.288], [1.932, 2.866, 23.712], [5.436, 4.238, 22.237], [4.722, 8.04, 15.717], [1.913, 9.212, 19.965], [3.688, 6.822, 23.34], [6.822, 2.276, 15.284], [1.936, 4.236, 22.239], [5.274, 10.668, 18.669], [8.935, 9.488, 22.24], [5.784, 1.441, 20.083], [5.439, 5.676, 23.763], [7.257, 2.821, 19.575], [0.168, 7.905, 19.594], [7.184, 8.076, 21.755], [0.188, 6.823, 23.34], [0.183, 8.075, 21.755], [8.936, 8.118, 23.713], [5.315, 9.2, 20.139], [2.002, 10.5, 18.002], [5.438, 0.426, 23.762], [1.796, 5.208, 18.335], [2.795, 1.195, 16.569], [-0.058, 4.261, 18.215], [8.867, 4.028, 20.179], [1.933, 8.116, 23.715], [8.856, 1.52, 19.933], [1.935, 9.487, 22.241], [7.188, 6.823, 23.339], [3.681, 8.075, 21.756], [5.476, 10.611, 16.556], [0.186, 1.574, 23.337], [0.186, 10.601, 21.949], [-0.068, 2.808, 19.663], [5.316, 6.721, 19.644], [3.331, 0.937, 19.195], [8.849, 6.778, 19.386], [0.182, 2.825, 21.753], [5.22, 2.368, 17.96], [0.379, 6.743, 17.775], [8.854, 5.602, 17.7], [7.114, 7.931, 19.556], [8.936, 0.426, 23.763], [3.679, 2.825, 21.754], [5.454, 5.342, 18.076], [0.188, 5.352, 21.95], [1.937, 0.425, 23.764], [1.88, 3.682, 19.984], [5.433, 2.868, 23.708], [1.9, 6.608, 19.877], [3.59, 7.805, 19.713], [1.939, 5.675, 23.764], [3.686, 1.574, 23.338], [8.933, 2.868, 23.709], [3.686, 5.351, 21.95], [5.434, 8.117, 23.711], [8.936, 4.239, 22.237], [7.23, 4.45, 18.205], [7.187, 1.574, 23.336], [3.685, 10.601, 21.95], [0.531, 1.348, 18.314], [3.374, 6.776, 17.666], [5.435, 9.489, 22.239], [3.914, 2.823, 19.665], [7.181, 2.827, 21.752], [5.526, 4.058, 20.085], [0.033, 8.151, 16.14], [8.937, 5.676, 23.763], [8.986, 9.175, 20.076], [7.187, 5.354, 21.947], [2.079, 8.784, 16.336], [5.199, 4.699, 16.093], [9.466, 1.748, 15.303], [3.83, 9.143, 18.048], [9.509, 5.396, 14.391], [8.835, 9.553, 16.208], [0.205, 9.248, 17.987], [3.652, 4.373, 18.39], [8.948, 10.464, 14.369], [8.708, 4.142, 15.965], [4.94, 1.97, 16.099], [4.734, 3.855, 10.948], [5.657, 10.309, 12.471], [8.994, 6.774, 16.01], [5.631, 6.328, 11.67], [0.501, 8.9, 12.178], [6.663, 8.792, 16.157], [5.464, 4.413, 13.445], [6.854, 6.968, 17.642], [7.022, 9.905, 14.11], [9.029, 10.614, 18.35], [1.447, 2.433, 15.397]]}, "run_times": ["melt and quench of 2 cells with the learned potential PET-MAD, 64 runs (165 atoms): 2,137 to 4,841 s each on 4 vCPUs (AMD EPYC, Intel Xeon).", "r²SCAN relaxation, 127 runs (165 atoms): 140 to 736 s each on 16 vCPUs (AMD EPYC, Intel Xeon).", "HSE06 single point, 4 runs (165 atoms): 404 to 910 s each on 16 vCPUs (AMD EPYC, Intel Xeon)."]}